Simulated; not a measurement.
{"formula": "SrSnO3", "space_group": "Pm-3m", "property": "surface energy and band edges", "of": {"face": "(1 0 0)", "terminations": ["SnO2, with SrO at 2.03 Å beneath it as cut", "SrO, with SnO2 at 2.03 Å beneath it as cut"]}, "method": {"name": "r²SCAN on a slab, with HSE06 for the band edges that are marked so", "program": "dft", "known_error": "In our tests on ten faces, ionisation energies were on average 0.4 eV off in HSE06 and 0.8 in r²SCAN, and up to 1.1 and 1.7 too low (MgO), and seven faces' affinities 0.3 and 0.4 eV off on average, and up to 0.9 and 1.2; the surface energy is untested."}, "notes": ["The band edges are the crystal's own, and leave out the face's states in the gap, which either side may hold.", "The cut breaks 24.3 Sr–O (2.87 Å) and 6.1 Sn–O (2.03 Å) bonds per nm², for the two new faces together.", "The slab's two sides differ, so its energy and stress are their means, and any pair of numbers is in the order of the terminations.", "The slab is bare and stoichiometric. A learned potential (PET-OMat) chose its cut and starting positions, from which r²SCAN relaxed it, with its middle held. A reconstruction may have been missed.", "The values leave out spin–orbit coupling.", "The remaining notes are on the crystal's structure and ground state.", "The gap of an oxide of Zn, Cd, In or tetravalent Sn in r²SCAN is often half the real one."], "values": {"mean_surface_energy_J_per_m2": 1.25, "ionisation_energy_eV": [5.47, 4.72], "electron_affinity_eV": [3.27, 2.52], "ionisation_energy_hse06_eV": [6.04, 5.46], "electron_affinity_hse06_eV": [2.89, 2.31], "empty_surface_states_below_conduction_bottom_eV": 1.16, "mean_tensile_surface_stress_averaged_over_directions_N_per_m": 1.9, "outer_atoms_move_out_from_slab_middle_A": [{"Sn": -0.04, "O": -0.05}, {"Sr": -0.26, "O": 0.02}]}, "measured": ["Measured on SrSnO3 (Pnma): ionisation energy 7.923 eV (film, 11 nm, in situ UPS).", "Measured on SrSnO3 (Pnma): ionisation energy 8.024 eV (film, 11 nm, in situ UPS)."], "structure": {"cell": {"a": 4.06}, "sites": [["Sr", "1a", 0, 0, 0], ["Sn", "1b", 0.5, 0.5, 0.5], ["O", "3c", 0, 0.5, 0.5]], "relaxed_in": "r²SCAN", "starting_structure": "a calculated one from the Materials Project", "slab": {"atoms": 30, "thickness_A": 24.4, "surface_cell": {"a": 4.06, "b": 4.06, "gamma": 90.0}}}, "ground_state": {"method": "r²SCAN", "program": "dft", "energy_above_hull_meV_per_atom": 35, "magnetic_order": "none"}, "notes_on_the_results": {"notes": ["The remaining notes are on the crystal's structure and ground state.", "The crystal lies 35 meV per atom above another structure of this formula, a measured one (COD 9014162) in space group Pnma."]}, "run_times": {"this_property": ["The learned potential PET-OMat, first guess at the structure, which DFT may not use (5 atoms): 12 s on 4 vCPUs (Intel Xeon).", "The learned potential PET-OMat, screening and relaxations of candidate slabs, 3 runs (at most 128 atoms): from 61 s (1 face) to 4.0 min (7 faces) on 16 vCPUs, summing to 6.1 min.", "r²SCAN single point, 14 runs: from 5 s (5 atoms, 210 k-points) to 64 s (35 atoms, 20 k-points, cell with vacuum) on 4 vCPUs (AMD EPYC), summing to 5.5 min.", "r²SCAN single point, 6 runs (cell with vacuum): from 19 s (60 atoms, 4 k-points) to 2.0 min (45 atoms, 84 k-points) on 16 vCPUs (AMD EPYC), summing to 4.3 min.", "r²SCAN relaxation in a fixed cell (20 atoms, 16 k-points, cell with vacuum, 5 steps): 27 s on 4 vCPUs (AMD EPYC).", "r²SCAN relaxation in a fixed cell, 7 runs (cell with vacuum): from 12 s (25 atoms, 12 k-points, 4 steps) to 63 s (90 atoms, 4 k-points, 8 steps) on 16 vCPUs (AMD EPYC), summing to 3.5 min.", "r²SCAN single point with band energies, 4 runs (cell with vacuum): from 19 s (30 atoms, 49 k-points, bands at 23 k-points) to 3.8 min (90 atoms, 9 k-points, bands at 14 k-points) on 16 vCPUs, summing to 5.9 min.", "r²SCAN single point with band energies, 2 runs (5 atoms, bands at 1 k-point): 4 s (128 k-points) and 4 s (5×5×5 k-mesh) on 4 vCPUs (AMD EPYC).", "HSE06 single point (5 atoms, 128 k-points): 6 s on 16 vCPUs (AMD EPYC).", "HSE06 single point, 3 runs (cell with vacuum): from 69 s (20 atoms, 16 k-points) to 22 min (60 atoms, 4 k-points) on 16 vCPUs (AMD EPYC), summing to 24 min.", "Together these used 12 vCPU-hours.", "These runs were for 4 cuts of its faces together."]}}